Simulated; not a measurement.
{"formula": "FeCu2Al4", "space_group": "I4/mmm", "property": "magnetic moments under pressure", "method": {"name": "r²SCAN, from cells of slightly less and more volume with the shape and atoms relaxed, at 0 K", "program": "dft", "known_error": "In our tests of r²SCAN on three strongly magnetic metals, the net moment's fall with pressure was within 12% of the measured one in two of them, but three times too small in YFe₂, and in 29 crystals whose d ln m/d ln V was 1 or more, another meta-GGA found no magnetic order in half, and typically differed by a factor of two in the rest."}, "notes": ["The remaining notes are on the crystal's structure and ground state.", "r²SCAN puts the magnetic metals Cr, Fe and Co too low in energy beside many of their compounds, so one that has been made can seem unstable, most of all where that element is among its competing phases.", "r²SCAN can give a metal moments that are too large, or that the real one lacks, and can choose the wrong order."], "structure": {"cell": {"a": 4.095, "c": 11.67}, "sites": [["Fe", "2a", 0, 0, 0], ["Cu", "4e", 0, 0, 0.2423], ["Al", "8g", 0, 0.5, 0.1155]], "relaxed_in": "r²SCAN", "starting_structure": "a calculated one from the Alexandria database"}, "values": {"log_moment_slope_with_log_volume": 1.64, "hydrostatic_bulk_modulus_GPa": 119}, "ground_state": {"method": "r²SCAN", "program": "dft", "energy_above_hull_meV_per_atom": 52, "magnetic_order": "antiferromagnetic"}, "notes_on_the_results": {"notes": ["With 2% less and more volume (steps of 0.02 in ln V), and the shape and atoms relaxed, in the same magnetic order, the pressure changes by +2.47 and −2.28 GPa, which is a bulk modulus of 119 GPa. Each 1% of volume changes a by 0.36% and c by 0.27%.", "The integral of the spin density's size, which is 0.31 μB per atom, changes by −3.34% when squeezed and by +3.22% when stretched, so d ln m/d ln V is 1.64.", "The remaining notes are on the crystal's structure and ground state.", "The crystal lies 52 meV per atom above another structure of this formula, one built by analogy with a form of FeNi₂Al₄, in space group R-3m."]}, "run_times": {"this_property": ["r²SCAN relaxation in a fixed cell, 6 runs (14 atoms, 432 k-points, spin-polarised): from 24 s to 2.5 min (both of those: 3 steps) on 16 vCPUs, summing to 5.0 min."]}}